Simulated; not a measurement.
{"formula": "Rb2HgHfI6", "space_group": "R-3", "property": "relaxed structure and formation energy", "method": {"name": "r²SCAN+rVV10", "program": "our DFT code"}, "notes": ["The values with spin–orbit coupling rest on a further run, with no atom moved. All the others leave it out. In our tests on six compounds, our DFT code and VASP differed by 0.01 eV per atom on average in the coupling's effect on the formation energy.", "The hull is built from a list of measured and predicted phases of these elements, in the same method. Most of those were relaxed by a learned potential and then loosely by DFT, which in a few left the potential's cell as it was.", "In our tests the cohesive energies of 22 transition metals missed by 0.4 eV per atom on average, and a compound carries its elements' errors in proportion.", "The formation energy is relative to bcc Rb, solid Hg, hcp Hf and solid I₂.", "Our list of phases has no other structure of this formula, so none was compared.", "The gap of a halide in r²SCAN+rVV10 is typically 25 to 35% too narrow, by our tests.", "With spin–orbit coupling a gap in r²SCAN+rVV10 is usually too narrow, so it needn't be nearer the real one than the gap without."], "structure": {"cell": {"a": 9.243, "c": 17.469}, "sites": [["Rb", "6c", 0, 0, 0.2245], ["Hg", "3a", 0, 0, 0], ["Hf", "3b", 0, 0, 0.5], ["I", "18f", 0.035, 0.2686, 0.5929]], "relaxed_in": "r²SCAN+rVV10", "before_relaxation": {"source": "a calculated one from the Alexandria database", "space_group": "R3", "cell": {"a": 8.975, "c": 23.058}, "sites": [["Rb", "3a", 0, 0, 0], ["Rb", "3a", 0, 0, 0.4759], ["Hg", "3a", 0, 0, 0.1809], ["Hf", "3a", 0, 0, 0.6773], ["I", "9b", 0.0213, 0.2696, 0.7499], ["I", "9b", 0.0818, 0.6832, 0.272]]}}, "values": {"formation_energy_eV_per_atom": -1.166, "energy_above_hull_meV_per_atom": 84, "cohesive_energy_eV_per_atom": 2.95, "band_gap_eV": 1.79, "gap_is_direct": false, "least_direct_gap_eV": 1.96, "density_g_per_cm3": 5.05, "volume_Å3_per_atom": 43.09, "magnetic_order": "none", "formation_energy_with_spin_orbit_eV_per_atom": -1.146, "band_gap_with_spin_orbit_eV": 1.68, "least_direct_gap_with_spin_orbit_eV": 1.83, "dimensions_of_bonding": 3, "is_polar": false, "nearest_neighbours_Å": {"Hf–I": 2.85, "Hg–I": 3.56, "Rb–I": 3.79}, "neighbours": {"Rb": "9 I (3 at 3.79, 3 at 3.95 and 3 at 4.23 Å) and 1 Hg at 3.92 Å", "Hg": "6 I at 3.56 Å and 2 Rb at 3.92 Å", "Hf": "6 I at 2.85 Å [HfI₆ octahedron]", "I": "1 Hf at 2.85 Å, 1 Hg at 3.56 Å and 3 Rb (1 at 3.79, 1 at 3.95 and 1 at 4.23 Å)"}, "lowest_mixture_of_other_formulas": [{"formula": "Rb2HfI6", "space_group": "P2_1/c", "share_of_atoms": 0.9, "formation_energy_eV_per_atom": -1.39, "structure_is_from": "Alexandria"}, {"formula": "Hg", "share_of_atoms": 0.1}], "energy_above_that_mixture_meV_per_atom": 84}, "notes_on_the_results": {"notes": ["DFT reaches this structure both by itself and after a learned potential has taken the relaxation's first steps. No distortion of lower symmetry was looked for, except any that an order of spins or orbitals brings, so the crystal may be unstable against one.", "The crystal's relaxation began in space group R3 with 10 atoms in the primitive cell, and ended within 0.03 Å of the higher symmetry of space group R-3.", "Through its 6 I, Hg shares corners with 6 Hf. Through its 6 I, Hf shares corners with 6 Hg. That count leaves out Rb.", "No moments survive from a start with parallel spins.", "The band gap is indirect, from the zone-boundary point k = (0.5, 0, 0.5) to the zone-boundary point k = (0, 0, 1.5). The least direct gap lies at the zone-boundary point k = (0.5, 0, 0.5). Here k is in the reciprocal axes of the conventional cell."], "on_the_method": {"known_error": "On compounds with a large volume per atom in our tests, it missed measured formation enthalpies by 0.06 eV per atom and volumes by 1.7% on average. Its competing phases and elements may have used any of our builds. Put on one zero, their energies agreed within 0.13 meV per atom in nine of ten, but about one magnetic run in fifty ended in another state."}}, "run_times": {"relaxation_and_ground_state": ["The learned potential PET-MAD, first guess at the structure, which DFT may not use (10 atoms): 14 s on 4 vCPUs (AMD EPYC).", "Our DFT code, r²SCAN+rVV10 single point, 3 runs (10 atoms): from 11 s (3×3×3 k-mesh) to 38 s (3×3×3 k-mesh, spin-polarised) on 4 vCPUs (Intel Xeon), summing to 84 s.", "Our DFT code, r²SCAN+rVV10 relaxation, 3 runs (10 atoms): from 8 s (3×3×3 k-mesh, 2 steps) to 20 s (3×3×3 k-mesh, 8 steps) on 16 vCPUs (Intel Xeon), summing to 40 s.", "Our DFT code, r²SCAN+rVV10 relaxation (10 atoms, 16 k-points, 9 steps): 48 s on 4 vCPUs (Intel Xeon).", "Our DFT code, r²SCAN+rVV10 single point with band energies (10 atoms, 3×3×3 k-mesh, bands at 48 k-points): 18 s on 16 vCPUs (Intel Xeon).", "Our DFT code, r²SCAN+rVV10 single point with band energies (10 atoms, 3×3×3 k-mesh, bands at 26 k-points): 29 s on 4 vCPUs (Intel Xeon).", "Our DFT code, r²SCAN+rVV10+SOC single point with band energies, 2 runs (10 atoms, 3×3×3 k-mesh): 19 s (bands at 9 k-points) and 20 s (with a search for the band edges over many further k-points) on 16 vCPUs (Intel Xeon).", "Together these used 38 vCPU-minutes."]}}